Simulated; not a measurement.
{"material": "Ccce AuSn₄(001) on I4/mmm Pa(101)", "family": "joints between two conductors", "design": {"substrate": "Pa", "film": "AuSn4", "fit": 1}, "method": "One abrupt interface between two stoichiometric slabs in vacuum, at 0 K, with the film strained to the substrate. Indices are on the axes of each space group's standard setting. Each crystal was relaxed beforehand in r²SCAN+rVV10 in VASP. The learned potential PET-MAD ranked its faces and endings, and with D3 chose the arrangement, and but for magnetic metals and some other magnets set the film's thinning and inner displacements and each slab's far face, which DFT holds as they are. r²SCAN+rVV10 in our DFT code (PAW, 480 eV, dipole correction) relaxed up to 6 Å on each side of the interface, and the same atoms of each slab alone, for up to three pairs of endings. The values are those of the pair with the highest work of separation less the cost of its two cuts, which is the potential's less what the bare slabs gain in DFT.", "check_against_measurements": {"summary": "The works were compared with published values for 30 pairs. The 6 pairs of solid elements, whose values rest on estimated surface energies, were 0.27 J/m² off (root mean square), but the 24 of a metal on a carbide, nitride or boride, mostly measured as liquid drops and then raised by 28% (the median by which the solid metals' calculated surface energies exceed their liquids' measured surface tensions), were 1.3 J/m² too high on average, and their differences hardly beat predicting none (1.15 against 1.26 J/m²). The work functions of 41 faces, nearly all of elements, were 0.31 eV off, and 0.11 eV too low on average. Works between other compounds, and the distance, are unchecked. About a fifth of the library was added after this comparison: most of its magnets, ordered alloys and semimetals, every crystal of over 24 atoms, and those with Pr, Nd or a noble gas.", "properties": {"work of separation": {"bar": "missed, with an error in a change of 1.18 J/m², against a bar of 0.45 and 1.44 for predicting no change", "least_change_taken_as_resolved": "1.45 J/m²"}, "contact potential": {"bar": "missed, with an error in a change of 0.41 eV, against a bar of 0.30 and 0.82 for predicting no change", "least_change_taken_as_resolved": "0.45 eV"}}}, "warnings": ["Nothing tests how far the two crystals would react in time, or whether this interface could be grown. Other faces, endings or oxygen contents can give very different values."], "caution": "Some of these results are doubtful; see the notes after them.", "substrate": {"formula": "Pa", "space_group": "I4/mmm", "lattice_lengths_A": [3.911, 3.911, 3.18], "face": "(101)", "cells_in_the_ending": 1, "outer_planes_before_relaxing": "Pa, Pa at 2.5 Å", "bare_work_function_eV": 3.54}, "film": {"formula": "AuSn4", "space_group": "Ccce", "lattice_lengths_A": [6.533, 11.803, 6.516], "face": "(001)", "cells_in_the_ending": 1, "outer_planes_before_relaxing": "Sn₂, Au at 1.1 Å, Sn₂ at 2.2 Å", "on_the_relaxed_bare_face": "each element's outermost atom lies at a depth of 0.0 Å for Sn and 1.2 Å for Au", "note": "The lattice lengths are the unstrained crystal's, and the bare levels the strained film's.", "bare_work_function_eV": 4.25}, "fit": "2 cells of AuSn₄(001) on 8 of Pa(101), with [100] along [1-1-1], in 78.9 Å² and 80 atoms; the film is strained by +4.7% and −2.3% in the plane and −0.9% along its normal", "values": {"work_of_separation_J_per_m2": 2.17, "shortest_distance_across_A": 2.93, "contact_potential_eV": 0.71}, "standard_errors": {}, "definitions": {"work_of_separation_J_per_m2": "The energy to part the interface into two relaxed slabs, with the film still strained.", "shortest_distance_across_A": "The shortest distance between an atom of the substrate and one of the film.", "contact_potential_eV": "The film's work function less the substrate's, on the bare faces that join."}, "search": ["the learned potential PET-MAD, with D3's dispersion, relaxed 32 placings, and has a work of separation of 2.66 J/m² for this one", "AuSn₄ ends, before relaxing and in one cell of its face, in Sn₂, Au at 1.1 Å, Sn₂ at 2.2 Å"], "other_endings": [], "bonding": "shortest distance across 2.93 Å (Au–Pa, the film's atom first); contacts within 1.17 times their covalent radii and 0.7 Å of both atoms' shortest: Au–Pa 8.9 per nm² at 2.93–3.44 Å, Sn–Pa 29.2 per nm² at 3.09–3.79 Å", "structure": {"cell_A": [[-6.38, 0.0, 0.0], [0.02, -12.36, 0.0], [0.0, 0.0, 38.4]], "symbols": "Pa Pa Pa Pa Pa Pa Pa Pa Pa Pa Pa Pa Pa Pa Pa Pa Pa Pa Pa Pa Pa Pa Pa Pa Pa Pa Pa Pa Pa Pa Pa Pa Pa Pa Pa Pa Pa Pa Pa Pa Sn Sn Au Sn Sn Sn Sn Au Sn Sn Sn Sn Au Sn Sn Sn Sn Au Sn Sn Sn Sn Au Sn Sn Sn Sn Au Sn Sn Sn Sn Au Sn Sn Sn Sn Au Sn Sn", "substrate_atoms": 40, "positions_from_the_learned_potential_A": [[-2.84, -7.12, 7.41], [-4.73, -8.61, 9.83], [-2.4, -6.81, 12.33], [-4.18, -8.23, 14.76], [-6.02, -8.87, 17.89], [-2.05, -4.03, 7.41], [-3.94, -5.52, 9.83], [-1.6, -3.72, 12.33], [-3.21, -4.81, 14.36], [-5.77, -6.32, 18.79], [-1.25, -0.94, 7.41], [-3.15, -2.43, 9.83], [-0.81, -0.63, 12.33], [-3.05, -1.46, 15.31], [-4.43, -3.65, 17.32], [-0.44, -10.21, 7.41], [-2.33, -11.7, 9.83], [-0.0, -9.9, 12.33], [-1.87, -11.21, 14.53], [-3.2, -1.55, 18.82], [-6.03, -7.12, 7.41], [-1.54, -8.61, 9.83], [-5.59, -6.81, 12.33], [-0.9, -8.41, 15.37], [-3.3, -10.7, 17.06], [-5.24, -4.03, 7.41], [-0.75, -5.52, 9.83], [-4.79, -3.72, 12.33], [-6.21, -5.71, 15.23], [-2.8, -6.91, 16.74], [-4.44, -0.94, 7.41], [-6.34, -2.43, 9.83], [-4.0, -0.63, 12.33], [-5.99, -2.17, 14.52], [-1.21, -3.63, 16.7], [-3.63, -10.21, 7.41], [-5.52, -11.7, 9.83], [-3.19, -9.9, 12.33], [-5.16, -11.25, 15.1], [-0.11, -0.36, 17.06], [0.0, -8.51, 30.97], [-5.74, -5.45, 30.99], [-4.46, -10.08, 29.81], [-2.32, -8.42, 29.12], [-3.42, -5.56, 29.13], [-5.62, -8.4, 27.89], [-0.09, -5.59, 27.91], [-1.26, -10.09, 26.89], [-3.35, -8.45, 25.82], [-2.36, -5.55, 25.82], [-0.16, -8.45, 24.75], [-5.55, -5.54, 24.75], [-4.4, -9.95, 23.53], [-2.34, -8.39, 22.39], [-3.44, -5.66, 22.63], [-5.65, -8.62, 21.17], [-0.32, -5.67, 21.7], [-1.51, -11.14, 19.19], [-2.79, -8.44, 19.44], [-2.36, -5.1, 19.29], [-3.2, -2.33, 30.97], [-2.54, -11.63, 30.99], [-1.28, -3.9, 29.81], [-5.52, -2.24, 29.12], [-0.22, -11.74, 29.13], [-2.44, -2.22, 27.89], [-3.27, -11.77, 27.91], [-4.46, -3.91, 26.89], [-0.17, -2.27, 25.82], [-5.54, -11.73, 25.82], [-3.36, -2.27, 24.75], [-2.35, -11.72, 24.75], [-1.27, -3.93, 23.69], [-5.55, -2.24, 22.64], [-6.31, -11.76, 22.57], [-2.37, -2.34, 21.71], [-2.85, -11.72, 21.63], [-4.55, -4.02, 20.6], [-0.1, -2.39, 19.47], [-5.14, -11.45, 19.67]], "relaxed_positions_A": [[-2.84, -7.12, 7.41], [-4.73, -8.61, 9.83], [-2.4, -6.81, 12.33], [-4.12, -7.94, 14.83], [-5.84, -8.82, 17.4], [-2.05, -4.03, 7.41], [-3.94, -5.52, 9.83], [-1.6, -3.72, 12.33], [-3.3, -4.97, 14.79], [-5.57, -5.81, 18.24], [-1.25, -0.94, 7.41], [-3.15, -2.43, 9.83], [-0.81, -0.63, 12.33], [-2.54, -1.6, 14.99], [-4.29, -3.35, 17.2], [-0.44, -10.21, 7.41], [-2.33, -11.7, 9.83], [0.0, -9.9, 12.33], [-1.64, -11.18, 14.74], [-2.95, -1.26, 18.57], [-6.03, -7.12, 7.41], [-1.54, -8.61, 9.83], [-5.59, -6.81, 12.33], [-0.88, -8.07, 14.78], [-2.98, -10.18, 16.99], [-5.24, -4.03, 7.41], [-0.75, -5.52, 9.83], [-4.79, -3.72, 12.33], [-6.26, -5.04, 14.85], [-1.97, -6.71, 16.86], [-4.44, -0.94, 7.41], [-6.34, -2.43, 9.83], [-4.0, -0.63, 12.33], [-5.64, -1.9, 14.7], [-1.13, -3.41, 16.86], [-3.63, -10.21, 7.41], [-5.52, -11.7, 9.83], [-3.19, -9.9, 12.33], [-4.87, -11.11, 14.75], [0.12, -0.14, 16.91], [0.19, -8.3, 30.9], [-5.55, -5.24, 30.91], [-4.27, -9.87, 29.74], [-2.13, -8.21, 29.04], [-3.23, -5.35, 29.05], [-5.44, -8.19, 27.82], [0.09, -5.38, 27.83], [-1.07, -9.88, 26.81], [-3.17, -8.24, 25.74], [-2.17, -5.33, 25.74], [0.02, -8.24, 24.67], [-5.37, -5.33, 24.68], [-4.25, -9.81, 23.67], [-2.3, -8.18, 22.37], [-3.2, -5.37, 22.56], [-6.26, -8.22, 20.5], [-0.02, -5.31, 21.49], [-1.25, -11.07, 19.18], [-3.23, -8.08, 19.46], [-2.33, -4.97, 19.4], [-3.01, -2.12, 30.9], [-2.35, -11.42, 30.91], [-1.09, -3.69, 29.74], [-5.33, -2.03, 29.04], [-0.03, -11.53, 29.05], [-2.26, -2.01, 27.82], [-3.09, -11.56, 27.83], [-4.27, -3.7, 26.81], [0.01, -2.06, 25.74], [-5.35, -11.51, 25.74], [-3.18, -2.06, 24.67], [-2.17, -11.51, 24.68], [-1.08, -3.68, 23.57], [-5.42, -1.86, 22.6], [-6.14, -11.32, 22.32], [-2.2, -2.03, 21.6], [-2.73, -11.37, 21.61], [-4.35, -3.6, 20.58], [0.15, -1.99, 19.45], [-4.83, -11.15, 19.48]], "largest_force_eV_per_A": 0.395}, "notes_on_the_results": {"warnings": ["The joined cell has rearranged, moving an atom of Pa in Pa by 1.8 Å and an atom of Au in AuSn₄ by 1.7 Å, and another search could end elsewhere.", "In the joined cell, through much of the slab of AuSn₄, some distances between neighbours have changed by about 0.3 Å beyond any strain, so it may no longer have the structure that is named.", "Relaxation hadn't settled in the joined cell (0.40 eV/Å) and the substrate alone (0.09 eV/Å)."]}, "run_times": ["structure search with the learned potential PET-MAD and D3 (80 atoms): 200 s on 16 vCPUs (Intel Xeon).", "r²SCAN+rVV10 relaxation of a slab in our DFT code, 6 runs (40 to 80 atoms): 2,183 to 4,217 s each on 16 vCPUs (AMD EPYC).", "r²SCAN+rVV10 single point of a slab in our DFT code, 2 runs (40 to 80 atoms): 416 to 5,647 s each on 16 vCPUs (AMD EPYC).", "r²SCAN+rVV10 relaxation of a slab in our DFT code (40 atoms): 75 s on 16 vCPUs (AMD EPYC).", "r²SCAN+rVV10 single point of a slab in our DFT code (40 atoms): 91 s on 16 vCPUs (AMD EPYC)."]}